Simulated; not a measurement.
{"formula": "CaLa2SnO6", "space_group": "R-3", "property": "infrared spectrum", "method": {"name": "r²SCAN, from the harmonic vibrations at Γ and the Born charges", "program": "dft", "known_error": "In our tests of r²SCAN on 200 measured infrared and Raman lines of 41 crystals, half of the frequencies were within 1.6% and nine in ten within 7%, soft ones worst, but no intensity was compared with a measurement."}, "notes": ["By symmetry, the optical modes are 4Ag + 4Eg, seen in Raman spectra alone; and 5Au + 5Eu, seen in infrared spectra alone.", "Only a few kinds of bond are examined in naming a mode's motion, so it may also stretch others.", "The lines are at their harmonic, transverse frequencies. Stability away from Γ wasn't calculated. Intensities are areas, averaged over directions and for a mole of the formula as it's written. A relative one has the largest as 100, and is null where symmetry forbids the line. Brackets give the direction of the field that is absorbed. Only the main shares of the kinetic energy are given.", "The values leave out spin–orbit coupling.", "The remaining notes are on the crystal's structure and ground state.", "The gap in r²SCAN is typically 20 to 30% too narrow, by our tests."], "values": {"infrared_active_lines": 10, "strongest_line_cm-1": 344, "its_intensity_km_per_mol": 4034, "total_intensity_km_per_mol": 8263, "highest_polar_longitudinal_frequency_cm-1": 647, "lines": [{"frequency_cm-1": 90, "symmetry": "Ag", "relative_intensity": null, "raman_active": true, "kinetic_energy": "La 97%"}, {"frequency_cm-1": 94, "symmetry": "Au (∥ c)", "relative_intensity": 22, "raman_active": false, "kinetic_energy": "O 48%, La 41%", "motion": "stretches La–O"}, {"frequency_cm-1": 95, "symmetry": "Eg", "relative_intensity": null, "raman_active": true, "kinetic_energy": "O 51%, La 49%", "motion": "stretches La–O"}, {"frequency_cm-1": 125, "symmetry": "Eu (⊥ c)", "relative_intensity": 21, "raman_active": false, "kinetic_energy": "O 55%, La 28%, Sn 16%", "motion": "stretches La–O"}, {"frequency_cm-1": 202, "symmetry": "Eg", "relative_intensity": null, "raman_active": true, "kinetic_energy": "La 51%, O 49%"}, {"frequency_cm-1": 215, "symmetry": "Eu (⊥ c)", "relative_intensity": 2, "raman_active": false, "kinetic_energy": "O 49%, Sn 32%", "motion": "bends SnO₆ groups"}, {"frequency_cm-1": 239, "symmetry": "Au (∥ c)", "relative_intensity": 13, "raman_active": false, "kinetic_energy": "Ca 53%, O 35%"}, {"frequency_cm-1": 278, "symmetry": "Au (∥ c)", "relative_intensity": 2, "raman_active": false, "kinetic_energy": "Sn 55%, Ca 33%"}, {"frequency_cm-1": 290, "symmetry": "Eu (⊥ c)", "relative_intensity": 6, "raman_active": false, "kinetic_energy": "Ca 79%"}, {"frequency_cm-1": 336, "symmetry": "Ag", "relative_intensity": null, "raman_active": true, "kinetic_energy": "O 97%", "motion": "bends SnO₆ groups"}, {"frequency_cm-1": 344, "symmetry": "Eu (⊥ c)", "relative_intensity": 100, "raman_active": false, "kinetic_energy": "O 80%", "motion": "bends SnO₆ groups"}, {"frequency_cm-1": 361, "symmetry": "Ag", "relative_intensity": null, "raman_active": true, "kinetic_energy": "O 100%", "motion": "turns SnO₆ groups"}, {"frequency_cm-1": 402, "symmetry": "Eg", "relative_intensity": null, "raman_active": true, "kinetic_energy": "O 100%", "motion": "bends SnO₆ groups"}, {"frequency_cm-1": 418, "symmetry": "Au (∥ c)", "relative_intensity": 6, "raman_active": false, "kinetic_energy": "O 95%", "motion": "bends SnO₆ groups"}, {"frequency_cm-1": 481, "symmetry": "Eg", "relative_intensity": null, "raman_active": true, "kinetic_energy": "O 100%", "motion": "stretches Sn–O antisymmetrically"}, {"frequency_cm-1": 558, "symmetry": "Eu (⊥ c)", "relative_intensity": 21, "raman_active": false, "kinetic_energy": "O 94%", "motion": "stretches Sn–O antisymmetrically"}, {"frequency_cm-1": 558, "symmetry": "Au (∥ c)", "relative_intensity": 12, "raman_active": false, "kinetic_energy": "O 94%", "motion": "stretches Sn–O antisymmetrically"}, {"frequency_cm-1": 649, "symmetry": "Ag", "relative_intensity": null, "raman_active": true, "kinetic_energy": "O 100%", "motion": "stretches Sn–O symmetrically"}]}, "structure": {"cell": {"a": 5.954, "c": 14.149}, "sites": [["Ca", "3a", 0, 0, 0], ["La", "6c", 0, 0, 0.2634], ["Sn", "3b", 0, 0, 0.5], ["O", "18f", 0.0324, 0.4108, 0.2522]], "relaxed_in": "r²SCAN", "starting_structure": "a calculated one from the Materials Project"}, "ground_state": {"method": "r²SCAN", "program": "dft", "energy_above_hull_meV_per_atom": 32, "magnetic_order": "none"}, "notes_on_the_results": {"notes": ["The Born charges, as means over directions and each element's atoms, are 2.46 for Ca, 4.08 for La, 4.00 for Sn and −2.44 for O. A line's dipole needn't follow from the mean Born charges, since their principal values run from −3.00 to −2.07 for O.", "The remaining notes are on the crystal's structure and ground state.", "The crystal lies 32 meV per atom above another structure of this formula, one from our own calculations in space group P2_1/c."]}, "run_times": {"this_property": ["r²SCAN DFPT Γ-point phonons, permittivity and Born charges with their ground state (10 atoms, 4×4×4 k-mesh, further k-points of its own for the field's response): 16 s on 16 vCPUs (AMD EPYC)."]}}